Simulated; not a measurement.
{"formula": "Ba5Bi2O10", "space_group": "Cc", "property": "point defect", "of": {"defect": "O vacancy", "site": ["O", "4a", 0.4463, 0.4184, 0.3729]}, "method": {"name": "HSE06 supercell at one k-point, with the atoms held where r²SCAN left them after a search in PBEsol, and corrected for its size", "program": "VASP 6.6.1, with our DFT code for the band gap and the permittivities, and pydefect 0.10.1 for the correction", "known_error": "Seven anion vacancies' levels were 0.5 eV from measured ones on average."}, "notes": ["Only the nearest neighbours are listed, so longer bonds may be left out.", "In such a compound of Bi, HSE06's gap may be too wide as well as too narrow, and the levels' depths err with it.", "The remaining notes are on the crystal's structure and ground state.", "The gap in r²SCAN is typically 20 to 30% too narrow, by our tests."], "caution": "Some of these results are doubtful; see the notes after them.", "values": {"host_band_gap_eV": 2.79, "stable_charges": null, "transition_levels": [{"charges": "+2/0", "above_valence_band_eV": null, "below_conduction_band_eV": null}]}, "structure": {"cell": {"a": 6.254, "b": 10.869, "c": 18.474, "beta": 88.55}, "sites": [["Ba", "4a", 0, 0.0088, 0], ["Ba", "4a", 0.0223, 0.0145, 0.7442], ["Ba", "4a", 0.0226, 0.3175, 0.8951], ["Ba", "4a", 0.0475, 0.3409, 0.3507], ["Ba", "4a", 0.505, 0.1685, 0.6235], ["Bi", "4a", 0.0241, 0.3473, 0.7042], ["Bi", "4a", 0.4951, 0.1716, 0.0416], ["O", "4a", 0.0899, 0.4811, 0.2439], ["O", "4a", 0.182, 0.2136, 0.4779], ["O", "4a", 0.2532, 0.3829, 0.6112], ["O", "4a", 0.2119, 0.2353, 0.0032], ["O", "4a", 0.2562, 0.2541, 0.7586], ["O", "4a", 0.2699, 0.1843, 0.2745], ["O", "4a", 0.3157, 0.067, 0.1256], ["O", "4a", 0.4463, 0.4184, 0.3729], ["O", "4a", 0.5182, 0.0174, 0.9781], ["O", "4a", 0.4655, 0.3077, 0.132]], "relaxed_in": "r²SCAN", "starting_structure": "a guess, made by putting other elements into another crystal's structure, and relaxing or resizing it with learned potentials"}, "ground_state": {"method": "r²SCAN", "program": "our DFT code", "energy_above_hull_meV_per_atom": 5, "magnetic_order": "none"}, "notes_on_the_results": {"notes": ["Charges from +2 to 0 were calculated, in a supercell of 102 atoms whose images lie 10.8 Å apart. There, at one mean-value k-point, away from Γ, VASP relaxed nine defect structures with PBEsol, and then, with r²SCAN, the best at each charge that the defect held. A relaxation stops, often at its first step in the second functional, once it is predicted to gain under 4 meV more in the first or 8 meV in the second, and that gain is counted. One that runs out of steps may have up to 50 meV left. The size correction (after Kumagai and Oba) uses a static permittivity of 18 to 23 by axis. Of three sites it is on the one that is lowest at a charge of +2, by 1.35 and 1.78 eV in PBEsol. Its other charges were started only there, and on another site its levels may differ. Of the ten sites that O has, only three were calculated.", "VASP then ran HSE06 on two of the defect's structures and on the perfect cell, with the atoms held. Those are the states that were stable in r²SCAN or might become so, and the hybrid hasn't tested any other charge. The valence-band top is the perfect cell's highest level, moved by r²SCAN's step from its k-point to the true top, and the gap of 2.8 eV is HSE06's by our DFT code. These values leave out spin–orbit coupling, which widens the ground state's gap by 0.02 eV.", "As the Fermi level rises through the gap, the defect's charge seems to go from +2 to 0. (+2/0) isn't settled: at a charge of +1, the search for a trapped electron found only one that has at most a quarter of its orbital on any one atom, and whose depth this method can't give. Such a carrier can still be a small polaron that one atom shares with its neighbours. By r²SCAN or r²SCAN+rVV10, with the self-interaction taken out, most that we examined had over two thirds of their orbital on seven atoms. Whatever that state's energy, the charges +2 and 0 cross 1.82 eV above the valence-band top and 0.96 eV below the conduction-band bottom. The charge of 0 may not be stable at all, since the state at a charge of +1 may lie lower. No negative state was found to be stable in the gap.", "Counting from the valence-band top, the study from r²SCAN's energies, in the same gap, has (+2/0) unsettled at 1.90 eV. Not all of that study's levels are settled.", "At a charge of +2, its 4 nearest Ba (at first 2.51 to 2.67 Å away) move about 0.3 Å outwards. At a charge of 0, one O atom nearby moves 1.1 Å towards the site, and then has 1 Bi at 2.28 Å and 3 Ba at 2.57 to 2.66 Å, while one other O atom moves 1.1 Å.", "No run was made at a negative charge, since the search stops where PBEsol shows no level of the defect's own for more electrons, so such a state isn't ruled out.", "The remaining notes are on the crystal's structure and ground state.", "The crystal's relaxation moved far from the starting structure."]}, "run_times": {"this_property": ["Our DFT code, r²SCAN single point (34 atoms, 16 k-points): 43 s on 4 vCPUs (Intel Xeon).", "Our DFT code, HSE06 single point with band energies (34 atoms, 16 k-points, bands at 1 k-point): 4.3 min on 32 vCPUs (Intel Xeon).", "Our DFT code, r²SCAN single point with band energies (34 atoms, 30 k-points, bands at 4 k-points): 26 s on 16 vCPUs (Intel Xeon).", "Our DFT code, r²SCAN DFPT Γ-point phonons, permittivity and Born charges with their ground state (34 atoms, 30 k-points, further k-points of its own for the field's response): 3.1 min on 16 vCPUs (AMD EPYC).", "pydefect, finite-size charge corrections, 18 runs: 2 to 8 s each on 4 vCPUs, summing to 63 s.", "Its runs, timed or not, include those on the perfect crystal, and the semilocal search for the defect's structures."]}}